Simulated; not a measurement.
{"formula": "AgV(SO4)2", "space_group": "R-3", "property": "band gap and magnetic moments under pressure", "method": {"name": "r²SCAN+U (U = 1 eV on V), from cells of slightly less and more volume with the shape and atoms relaxed, at 0 K", "program": "dft", "known_error": "In our tests of r²SCAN on nine mostly stiff crystals without moments, the gap's dE/d ln V was on average 1.0 eV from the measured one and its dE/dP 7 meV per GPa, though a soft crystal's error per GPa can be many times that, and those tests say nothing of a magnet's slopes."}, "notes": ["The remaining notes are on the crystal's structure and ground state.", "In our tests on oxides, the gap in r²SCAN with a U missed measured ones by 0.5 eV on average, and was about as often too wide as too narrow.", "r²SCAN+U can choose the wrong magnetic order, or give one to a crystal that really has none."], "caution": "Some of these results are doubtful; see the notes after them.", "values": {"gap_slope_with_pressure_meV_per_GPa": 5.6, "gap_slope_with_log_volume_eV": -0.22, "least_direct_gap_slope_with_log_volume_eV": -0.17, "log_moment_slope_with_log_volume": 0.01, "hydrostatic_bulk_modulus_GPa": 38.6}, "structure": {"cell": {"a": 4.747, "c": 21.765}, "sites": [["Ag", "3a", 0, 0, 0], ["V", "3b", 0, 0, 0.5], ["S", "6c", 0, 0, 0.2451], ["O", "6c", 0, 0, 0.3118], ["O", "18f", 0.0215, 0.305, 0.2216]], "relaxed_in": "r²SCAN+U (U = 1 eV on V)", "starting_structure": "a calculated one from the Alexandria database"}, "ground_state": {"method": "r²SCAN+U", "program": "dft", "energy_above_hull_meV_per_atom": 7, "band_gap_eV": 1.68, "magnetic_order": "ferromagnetic", "kind_of_order_is_decided_in_this_method": false}, "notes_on_the_results": {"notes": ["With 2% less and more volume (steps of 0.02 in ln V), and the shape and atoms relaxed, in the same magnetic order, the pressure changes by +0.84 and −0.70 GPa, which is a bulk modulus of 38.6 GPa. Each 1% of volume changes a by 0.10% and c by 0.80%.", "The r²SCAN+U gap changes by +4 meV when squeezed and by −5 meV when stretched, so dE/d ln V is −0.22 eV and dE/dP is 5.6 meV per GPa.", "The least direct gap changes by +3 meV when squeezed and by −4 meV when stretched, so its dE/d ln V is −0.17 eV and its dE/dP is 4.5 meV per GPa.", "The integral of the spin density's size, which is 0.18 μB per atom, changes by −0.03% when squeezed and by +0.02% when stretched, so d ln m/d ln V is 0.01. The net moment doesn't change.", "A slope of under 1 eV in the volume is within the method's error, so even its sign is unsure.", "The remaining notes are on the crystal's structure and ground state.", "The crystal lies 7 meV per atom above another structure of this formula, one from the Materials Project in space group C2/m.", "The magnetic order is undecided, since the lowest states are too close to rank with confidence."]}, "run_times": {"this_property": ["r²SCAN+U relaxation in a fixed cell, 5 runs (12 atoms, 256 k-points, spin-polarised): from 13 s (1 step) to 29 s (5 steps) on 16 vCPUs (AMD EPYC), summing to 99 s.", "r²SCAN+U single point with band energies, 3 runs (12 atoms, 256 k-points, bands at 50 k-points, spin-polarised): 11 to 15 s each on 16 vCPUs (AMD EPYC), summing to 39 s.", "Together these used 37 vCPU-minutes."]}}